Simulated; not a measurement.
{"formula": "BaMnTeO6", "space_group": "P312", "property": "magnetocrystalline anisotropy and orbital moments", "method": {"name": "r²SCAN with spin–orbit coupling, in the projected form, by second variation", "program": "dft", "known_error": "On insulators with first-row d³ or high-spin d⁵ ions in our tests, it missed the measured anisotropy by up to 0.35 meV per magnetic atom. On eight of those in the DFT code, second variation missed by up to 0.13 meV, which was half of that crystal's measured value, and gave the wrong sign for one with a tiny anisotropy. r²SCAN has no unique form for spins that can tilt. On 60 random magnets with small cells, in the DFT code but with older PAW data and coarser k-meshes, the spin–orbit part in its multicollinear form, which we trust less, differed from the projected form's by a median of 21%, and had the other sign for 6. In the projected form, second variation came within 10% of self-consistent runs for 56 of the 58 of those that had both."}, "notes": ["These values belong to the calculated collinear order, which may well not be the real one, and another order would have others.", "Spin–orbit coupling is added to the collinear state by second variation. In r²SCAN the spin moments within atomic spheres are Mn ±2.51 μB. This calculation leaves out the U, so its moments and gap differ from the ground state's. Without spin–orbit coupling, and on a rough k-mesh, the gap is about 2.8 eV.", "The anisotropy is for 0 K, and includes the dipolar energy. We haven't tested the orbital moments against measurements.", "The remaining notes are on the crystal's structure and ground state.", "In our tests on oxides, the gap in r²SCAN with a U missed measured ones by 0.5 eV on average, and was about as often too wide as too narrow.", "r²SCAN+U can choose the wrong magnetic order, or give one to a crystal that really has none."], "values": {"anisotropy_constant_MJ_per_m3": 0.046, "anisotropy_energy_meV_per_magnetic_atom": 0.038, "easy_axis": "[0.06 0 1]", "hard_axis": "[120]", "direction_is_clear_of_the_known_error": false, "orbital_moments_μB": {"spins along [0.06 0 1]": {"Mn": -0.015}, "spins along [1 0 −0.04]": {"Mn": -0.016}}}, "structure": {"cell": {"a": 5.115, "c": 5.824}, "sites": [["Ba", "1a", 0, 0, 0], ["Mn", "1d", "1/3", "2/3", 0.5], ["Te", "1f", "2/3", "1/3", 0.5], ["O", "6l", 0.0028, 0.386, 0.6854]], "relaxed_in": "r²SCAN+U (U = 1.7 eV on Mn)", "starting_structure": "a calculated one from the Alexandria database"}, "ground_state": {"method": "r²SCAN+U", "program": "dft", "energy_above_hull_meV_per_atom": 0, "magnetic_order": "antiferromagnetic"}, "notes_on_the_results": {"notes": ["In the calculated order, spins are opposed in 2/3 of the Mn–Mn pairs at 5.12 Å and in none at 5.82 Å. The real crystal's pattern can be another.", "The easiest direction comes out as [0.06 0 1]. Spins along [1 0 −0.04] cost 0.0382 meV per magnetic atom more, and along [120], the hardest, 0.0599. The barrier between the first two is K = 0.046 MJ/m³. K is less than semilocal functionals usually miss by in an insulator, so which direction is easier isn't settled. The order has less symmetry than the crystal, and this is for the domain whose spins are reversed by the shortest step along [110] and kept by that along a.", "In meV per magnetic atom, the energy along [1 0 −0.04] less that along [0.06 0 1] is made of +0.0385 from spin–orbit coupling in second variation and −0.0003 from the dipolar fields between the atoms (without a sample's shape). Half the change in each element's spin–orbit energy is Ba −0.0060, Mn +0.0186, Te +0.0187, O +0.0076. That splits what two elements cause together equally between them, and would add up to the first part if second order were exact.", "Orbital moments are means over a site's atoms, projected on orthogonalised (Löwdin) atomic orbitals, in second variation, and positive where parallel to the atom's spin.", "The dipolar part is summed over the spin density of the run without spin–orbit coupling. It leaves out each atom's field on itself, taking an atom to be all the points that lie nearest to it. With touching spheres as the atoms, it would be +0.0014 meV per magnetic atom, in place of −0.0003.", "In its projected form, r²SCAN sees the spin density only along the direction that is being tested, so a tilt of the spins away from that direction has no exchange field.", "The finest k-mesh has 320 points, with a smearing of 0.05 eV. The directions are compared by their free energies at that smearing. The PAW data and the cutoff, of 594 eV, are the defaults of the DFT code."]}, "run_times": {"this_property": ["r²SCAN single point (18 atoms, 40 k-points, spin-polarised): 50 s on 4 vCPUs (Intel Xeon).", "NumPy and SciPy, dipolar sum over the spin density: 19 s on 4 vCPUs (Intel Xeon).", "r²SCAN single point with force-theorem magnetic anisotropy, continued from the converged state, 2 runs (18 atoms, 40 k-points, spin-polarised): 3.0 min and 11 min (320-point k-mesh for the non-self-consistent bands) on 4 vCPUs (Intel Xeon).", "Together these used 61 vCPU-minutes."]}}